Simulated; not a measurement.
{"formula": "LiNi3Cl8", "space_group": "C2/m", "property": "relaxed structure and formation energy", "method": {"name": "r²SCAN+U+rVV10 (U = 2.4 eV on Ni)", "program": "dft", "known_error": "On oxides and halides with a U in our tests, it missed measured formation enthalpies by 0.03 eV per atom and volumes by 2% on average. Its competing phases and elements may have used any of our builds. Put on one zero, their energies agreed within 0.13 meV per atom in nine of ten, but about one magnetic run in fifty ended in another state."}, "notes": ["A learned potential took the relaxation's first steps, and DFT finished it. No distortion of lower symmetry was looked for, except any that an order of spins or orbitals brings, so the crystal may be unstable against one.", "The hull is built from a list of measured and predicted phases of these elements, in the same method. Most of those were relaxed by a learned potential and then loosely by DFT, which in a few left the potential's cell as it was.", "The energies of the metals with a U, and of O₂, F₂ and Cl₂, each have a shift that is fitted to measured formation enthalpies.", "The states at the Fermi level are averaged over about 0.1 eV.", "A label such as Ni1 counts that element's sites, in the structure's order.", "The formation energy is relative to bcc Li, Ni's fitted energy and Cl₂'s fitted energy.", "Our list of phases has no other structure of this formula, so none was compared.", "r²SCAN+U+rVV10 can choose the wrong magnetic order, or give one to a crystal that really has none."], "caution": "Some of these results are doubtful; see the notes after them.", "structure": {"cell": {"a": 12.042, "b": 6.886, "c": 6.851, "beta": 124.02}, "sites": [["Li", "2a", 0, 0, 0], ["Ni", "2b", 0, 0.5, 0], ["Ni", "4e", 0.25, 0.25, 0], ["Cl", "4i", 0.2471, 0, 0.2318], ["Cl", "4i", 0.2539, 0, 0.7583], ["Cl", "8j", 0.0098, 0.2622, 0.7685]], "relaxed_in": "r²SCAN+U+rVV10 (U = 2.4 eV on Ni)", "before_relaxation": {"source": "a calculated one from the Alexandria database", "space_group": "C2/m", "cell": {"a": 12.088, "b": 6.975, "c": 7.492, "beta": 123.36}, "sites": [["Li", "2a", 0, 0, 0], ["Ni", "2b", 0, 0.5, 0], ["Ni", "4e", 0.25, 0.25, 0], ["Cl", "4i", 0.2455, 0, 0.2042], ["Cl", "4i", 0.2586, 0, 0.7809], ["Cl", "8j", 0.0183, 0.2641, 0.7957]]}}, "values": {"formation_energy_eV_per_atom": -1.067, "energy_above_hull_meV_per_atom": 57, "band_gap_eV": 0.0, "states_at_fermi_level_per_eV_per_atom": 0.63, "unenhanced_sommerfeld_coefficient_mJ_per_K2_per_mol_of_atoms": 1.49, "density_g_per_cm3": 3.29, "volume_Å3_per_atom": 19.62, "magnetic_order": "ferromagnetic", "kind_of_order_is_decided_in_this_method": false, "net_moment_μB_per_formula_unit": 5.0, "dimensions_of_bonding": 2, "is_polar": false, "nearest_neighbours_Å": {"Ni–Cl": 2.33, "Li–Cl": 2.45}, "neighbours": {"Li": "6 Cl (4 at 2.45 and 2 at 2.47 Å) [LiCl₆ octahedron, angles 85 to 95°]", "Ni1": "6 Cl (4 at 2.33 and 2 at 2.46 Å) [NiCl₆ octahedron]", "Ni2": "6 Cl (2 at 2.36, 2 at 2.40 and 2 at 2.41 Å) [NiCl₆ octahedron]", "Cl1": "2 Ni at 2.36 Å and 1 Li at 2.47 Å", "Cl2": "3 Ni (2 at 2.41 and 1 at 2.46 Å)", "Cl3": "2 Ni at 2.33 and 2.40 Å and 1 Li at 2.45 Å"}, "shortest_distances_of_other_pairs_Å": {"Li–Ni": 3.44, "Ni–Ni": 3.44}, "lowest_mixture_of_other_formulas": [{"formula": "NiCl2", "space_group": "R-3m", "share_of_atoms": 0.75, "formation_energy_eV_per_atom": -1.039, "structure_is_from": "the Materials Project"}, {"formula": "LiCl", "space_group": "Fm-3m", "share_of_atoms": 0.167, "formation_energy_eV_per_atom": -2.07, "structure_is_from": "the Materials Project"}, {"formula": "Cl2", "share_of_atoms": 0.083}], "energy_above_that_mixture_meV_per_atom": 57}, "notes_on_the_results": {"notes": ["Through its 6 Cl, Li shares edges with 6 Ni. Through its 6 Cl, each Ni shares edges with 2 Li and 4 Ni.", "The strongest bonds, judged by their lengths, form layers, and the shortest contact between those is Cl–Cl at 3.55 Å.", "The magnetic order is undecided, since the lowest states are too close to rank with confidence.", "Occupations of the d shells' natural orbitals, out of 1 for each spin, with U = 2.4 eV on Ni: Ni1, majority 1.00 × 3, 0.99, 0.91 and minority 1.00 × 3, 0.25, 0.19; Ni2, majority 1.00 × 3, 0.99, 0.97 and minority 1.00 × 3, 0.21, 0.18.", "The electrons with a U may settle in several states, and this is the lowest that a search found in this cell.", "Its Fermi level lies about 0.3 eV below a gap of about 2.3 eV, with 1 hole between them for every 12 atoms.", "The crystal comes out as a metal with its U, which suits insulators: a U favours moments, and an order of charges or orbitals that would open a gap can be missed."]}, "run_times": {"relaxation_and_ground_state": ["The learned potential PET-OMat, first guess at the structure, which DFT may not use (12 atoms): 8 s on 4 vCPUs (Intel Xeon).", "r²SCAN+U+rVV10 single point, 5 runs (12 atoms): from 13 s (24 k-points, spin-polarised, light settings) to 24 s (45 k-points, spin-polarised) on 4 vCPUs (Intel Xeon), summing to 85 s.", "r²SCAN+U+rVV10 single point, 21 runs (spin-polarised, light settings): from 5 s (12 atoms, 5×5×5 k-mesh) to 55 s (48 atoms, 50 k-points) on 16 vCPUs, summing to 5.2 min.", "r²SCAN+U+rVV10 search for the lowest filling of the orbitals, 2 runs (12 atoms, 16 k-points, spin-polarised, light settings): 27 s to 3.3 min each on 4 vCPUs (Intel Xeon).", "r²SCAN+U+rVV10 relaxation, 8 runs (spin-polarised): from 32 s (12 atoms, 180 k-points, 10 steps) to 3.1 min (24 atoms, 192 k-points, 4 steps) on 16 vCPUs (Intel Xeon), summing to 9.4 min.", "r²SCAN+U+rVV10 single point with band energies, 3 runs (12 atoms, 384 k-points, spin-polarised): from 25 s (bands at 30 k-points) to 51 s (bands at 286 k-points) on 16 vCPUs (Intel Xeon), summing to 1.8 min.", "Together these used 4.7 vCPU-hours."]}}